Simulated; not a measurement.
{"step": "MoOCl4* + AlH2* → MoOCl3* + AlH2Cl*", "face": "Mo(110)", "about": "Part of a network of reactions for the thermal atomic layer deposition of Mo on itself. The slab was cut from the crystal at rev-vdW-DF2's lattice (a = 3.149 Å), and is 6.7 Å thick, with its lowest 50% of atoms held. In rev-vdW-DF2's tests of this slab with Cl, CO and an adatom, a finer k-mesh than the energies' moved an energy of adsorption by up to 0.03 eV (1.5%), a wider cell (where the site was the same) by 0.02 eV (0.8%), and more held layers by 0.02 eV (0.9%), where the percentages are of those energies' mean size. ", "method": "Plane-wave PAW DFT in our DFT code. rev-vdW-DF2 made the structures and vibrations, from starts that learned potentials proposed, and r²SCAN+rVV10, optB88-vdW and RPBE are single points on those structures. optB88-vdW is close kin to rev-vdW-DF2, so their agreement shows little, and RPBE has no dispersion, so it binds large fragments too weakly. A star marks what is adsorbed. Each fragment is alone in its cell on a clean face, where a film that grows is crowded and rough. Energies are electronic, with no zero-point energy unless they say so. The slab is Mo64, with its lowest 32 atoms held, in a cell of 1.12 nm² by 25 Å, with a dipole correction. Its k-mesh is 2×2 shifted for structures and 3×3 for energies, which are extrapolated from a Gaussian smearing of 0.2 eV. Each energy had a search for lower electronic states. rev-vdW-DF2's also tested for a magnet, and the other methods have spin only where it found one. Reactants and products are each at their lowest found, and apart, from runs that aren't among those timed here. For a metal complex that any cycle doses, a whole silane, H2, O2, O3 and N2O, that is only among the forms in which it lands from the gas.", "search": "The learned potential PET-MAD began 36 scans and 80 guesses with the bonds half made, and refined the lowest.", "known_errors": ["Against 9 binding energies of H, O and small molecules on Ru, Rh and Ir, derived from measurements, the mean absolute error was 0.33 eV (29% of the mean size) in rev-vdW-DF2, 0.49 (43%) in r²SCAN+rVV10, 0.33 (29%) in optB88-vdW and 0.29 (25%) in RPBE. In rev-vdW-DF2, all of them were too strong. RPBE's error is mostly that of NH₃ and two alkanes, which it binds too weakly or not at all. In rev-vdW-DF2, 7 differences between them of over 0.2 eV (0.61 on average) were 25% off, and 100% had the right sign. So rev-vdW-DF2 missed our pass mark (0.2 eV and 25%, with differences under 50% off and 85% right in sign). Trends between faces are barely tested. No measured case had a halogen, a precursor or a large ligand, or was on Mo or a compound.", "In all 26 whole reactions that were checked against tabulated enthalpies (of metal halides, carbonyls and RuO₄), all four methods put the way from the gaseous precursor to the film too far uphill, by a mean 1.6 to 1.9 eV a molecule (47% to 57% of the mean size). Their spread doesn't show this error, and how it's shared among the steps is unknown.", "A random 162 steps were searched again on PET-MAD alone, about three times as hard and from another seed. In rev-vdW-DF2 its top was over 0.1 eV lower (about 14% of a typical barrier) in 24, and that much higher in 11. Only 10 of the lower ones were converged saddles that lead to the products, and those were at most 0.5 eV lower.", "As a test of the program alone, VASP made r²SCAN+rVV10 single points on the same structures for 1099 steps of smaller fragments without spin. Its barriers differed from our DFT code's by a mean 0.004 eV (0.6% of their mean size), and by at most 0.03."], "outcome": "Its barrier is unknown, which doesn't show that the step is slow. The search with the potential found no path from these reactants to these products.", "reaction_energy_eV": {"rev-vdW-DF2": -0.84, "r²SCAN+rVV10": -0.9, "optB88-vdW": -0.87, "RPBE": -0.97, "range": "0.13 eV, 15% of their mean size (0.06 eV without RPBE)", "signs": "agree"}, "run_times": ["a search for a fragment's poses with the learned potential PET-MAD (70 atoms): 375 s on 16 vCPUs (AMD EPYC).", "a search for a step's saddles with the learned potential PET-MAD (73 atoms): 1,402 s on 16 vCPUs (AMD EPYC)."]}